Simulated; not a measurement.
{"material": "amorphous SiO₂/largely crystalline HfO₂ with an oxide layer of W, at 3.6×10¹⁴ cations/cm²", "family": "thinner and thicker dipole layers between amorphous silica and largely crystalline hafnia", "design": {"dopant": "W", "codopant": null, "share": 50, "cations": 4}, "added_cations_1e14_per_cm2": {"W": 3.63}, "method": "Learned potentials made this structure. NEP89 quenched the two films, and PET-MAD relaxed them, and then, with every mass set to 25 u, melted the middle of the stack at 5000 K, held it at 3200 K for 4.5 ps, cooled it to 1400 K in 9 ps and then to 100 K, and relaxed it. r²SCAN at 500 eV (PAW, Γ point, dipole correction) then relaxed it for up to 12 steps, towards 0.12 eV/Å. Atoms tagged 0 stayed where the potentials put them, and those tagged 2 moved as one body. The undoped stacks' and crystalline oxides' values were calculated beforehand in the DFT code, with the same PAW files. A threshold shift is the vacuum step of a blank, which is the same stack with a layer of HfO₂, less this stack's. The blank's layer has as many cations as this one. What HSE06 adds to the blank is taken from a blank with eight. No cell was tested for whether bonds still join the silica to the hafnia.", "check_against_measurements": "At this dose the method failed its check. With La, Al and Y, mean shifts from the blank were 0.165 V off, where predicting no shift gives 0.166, though the three came out in the measured order. From the stack with no layer, which wasn't the check's zero, they were 0.05 V off. The measured values were interpolated or scaled from other doses, and the other elements and quantities are unchecked at this one. No measured shift was compared for W.", "limits": "There is no silicon channel, gate metal or fixed charge, and the layer was put at the interface by hand. The potentials have no explicit long-range electrostatics. PET-MAD's energies favour large dipoles more than r²SCAN's do, so it probably exaggerates differences between layers. The slab's free faces can set its gap. The melt's height is fixed by an assumed volume for each oxide, which the added thickness mostly repeats.", "note": "This is one small glass. Its step scatters from glass to glass by 0.6 to 1.2 V, depending on the layer, so only the mean of many is a prediction. A state's shares are as the DFT code divides it among the atoms, and another division would give other shares.", "zero_of_the_shifts": "The blank only adds HfO₂ to HfO₂, which should shift nothing, yet its vacuum step lies 0.21 ± 0.05 V from that of the stack with no layer, for an unknown cause. So the zero of these shifts is unsure by about that much, and those from the blank were mostly more negative than the measured ones. This layer's mean shift is negative from the blank and positive from the stack with no layer, so the calculation doesn't show which way it moves a threshold.", "threshold_shift_of_all_cells_V": {"mean": -0.189, "standard_error": 0.075, "cells": 126, "mean_from_the_stack_with_no_layer": 0.023}, "r2SCAN": {"vacuum_step_hafnia_less_silica_eV": -1.924, "slab_gap_eV": 2.789, "highest_filled_state_shares": {"Si": 0.05, "O": 0.95, "Hf": 0.0, "W": 0.0}, "lowest_empty_state_shares": {"Si": 0.02, "O": 0.39, "Hf": 0.03, "W": 0.57}, "threshold_shift_V": 0.365, "largest_force_left_eV_per_angstrom": 0.259, "dopants": {"W": {"effective_coordination_number": 4.13, "oxygen_bond_angstrom": 1.806, "share_of_its_oxygens_on_Si": 0.35, "share_of_its_oxygens_on_Hf": 0.41}}, "Si_O_Si_bridges": 44, "oxygens_on_one_Si": 9, "O_O_bonds": 0}, "structure_from_the_learned_potentials": {"cell_angstrom": [10.5, 10.5, 29.0], "elements": "Si O Si O Si O Si Si O O O Si O Si O O O Si O O O O Si O Si O O O O Si O O O O O O Si Si Si Si Si O O O O O Si O O O O O O O O O Si O O O Si Si O O O Si O Si O O Si Si O O Hf Hf O O Hf O Hf O O O O Hf Hf O Hf O Hf O O Hf O O O O O Hf O Hf O O O O Hf O O O O Hf O O Hf O O Hf Hf O O Hf O Hf Hf O Hf O O O Hf O O O Hf O O O O O O Hf Hf O O W O O O O W W O O W O O O O O", "tags": "0101000011111101111111011001100100101110100001111000001000010100110100101212211221211221122211122111212111112212111122111222121212212212221212221111111111111111", "positions_angstrom": [[3.743, 9.258, 7.448], [5.609, 4.333, 10.822], [0.996, 9.025, 6.607], [4.069, 2.295, 11.3], [5.669, 6.847, 7.614], [3.729, 0.395, 7.662], [1.188, 6.043, 6.287], [9.689, 3.949, 6.056], [5.713, 1.926, 15.893], [1.475, 8.046, 12.949], [7.899, 5.225, 12.268], [8.58, 0.255, 9.158], [1.81, 6.943, 10.054], [1.865, 5.392, 10.566], [6.398, 7.084, 9.04], [8.112, 7.602, 13.648], [3.683, 0.131, 12.682], [8.732, 6.727, 12.289], [0.438, 4.722, 10.084], [8.477, 0.451, 10.796], [3.77, 2.218, 14.194], [9.3, 2.182, 13.696], [3.985, 4.706, 6.409], [9.336, 3.071, 18.003], [2.979, 0.836, 13.979], [5.349, 4.508, 5.483], [6.988, 3.467, 7.317], [7.504, 2.75, 11.367], [1.251, 9.408, 10.688], [10.188, 5.199, 8.722], [9.614, 4.097, 7.683], [3.018, 10.331, 15.244], [8.946, 6.193, 9.006], [3.477, 3.138, 6.647], [1.927, 5.493, 12.201], [4.702, 2.614, 8.729], [4.815, 0.949, 11.855], [7.124, 1.17, 11.366], [4.387, 3.433, 10.159], [4.295, 1.884, 7.344], [6.803, 4.098, 11.943], [2.595, 9.152, 6.299], [4.532, 5.652, 7.659], [8.241, 4.316, 5.351], [0.747, 9.041, 8.218], [3.092, 4.44, 10.054], [1.126, 6.482, 13.22], [8.381, 9.073, 8.998], [10.066, 6.084, 13.256], [8.18, 1.117, 6.312], [0.695, 7.567, 5.94], [9.844, 1.242, 8.322], [0.072, 10.287, 6.119], [0.232, 5.026, 5.47], [9.889, 7.757, 11.514], [2.716, 5.594, 5.884], [6.854, 4.629, 6.165], [5.634, 1.477, 6.532], [7.288, 1.22, 8.723], [6.038, 3.777, 13.441], [9.772, 1.103, 6.67], [3.114, 9.56, 16.642], [5.046, 8.304, 7.112], [3.22, 8.6, 8.841], [7.675, 7.33, 11.11], [7.93, 7.471, 9.529], [6.85, 6.189, 6.675], [1.721, 8.458, 9.443], [0.929, 5.877, 7.898], [10.278, 2.436, 5.872], [0.445, 8.864, 11.994], [7.044, 1.832, 7.227], [1.704, 9.48, 17.474], [3.043, 3.017, 21.637], [5.49, 1.378, 18.32], [1.794, 6.508, 23.223], [5.898, 4.763, 23.647], [8.571, 10.255, 14.852], [2.775, 9.932, 19.525], [0.648, 4.759, 23.649], [1.795, 3.011, 23.223], [3.595, 5.681, 17.624], [8.293, 3.01, 21.637], [6.639, 3.019, 18.061], [1.606, 4.83, 19.753], [9.706, 8.259, 22.119], [7.045, 3.011, 23.223], [9.339, 6.451, 18.134], [2.75, 2.947, 19.522], [0.65, 8.259, 23.643], [4.457, 8.263, 22.119], [5.572, 10.012, 21.833], [4.163, 4.825, 19.965], [5.432, 4.661, 18.263], [1.598, 1.028, 19.486], [0.65, 1.261, 23.646], [8.292, 6.514, 21.636], [6.883, 1.28, 19.843], [6.296, 6.514, 18.099], [5.593, 8.375, 17.971], [3.091, 4.764, 23.595], [7.901, 6.542, 19.562], [0.32, 6.507, 21.833], [3.382, 4.302, 15.406], [4.183, 8.213, 19.62], [1.591, 8.214, 19.688], [8.044, 10.062, 19.525], [9.423, 8.259, 19.971], [0.322, 3.011, 21.833], [3.041, 10.01, 21.635], [9.54, 10.003, 18.091], [9.707, 4.759, 22.12], [1.32, 3.008, 18.117], [6.882, 4.774, 19.793], [0.037, 1.398, 18.131], [4.155, 1.203, 19.985], [8.342, 1.264, 23.595], [1.793, 10.009, 23.22], [0.057, 8.188, 18.232], [4.109, 2.963, 18.079], [3.996, 8.218, 16.629], [9.707, 1.262, 22.119], [5.899, 1.261, 23.648], [7.043, 6.512, 23.222], [8.013, 3.034, 19.573], [3.092, 8.261, 23.593], [2.775, 6.461, 19.456], [3.091, 1.263, 23.588], [6.924, 8.345, 19.66], [8.339, 4.762, 23.592], [4.457, 4.762, 22.12], [1.373, 6.519, 17.736], [8.342, 8.262, 23.595], [8.291, 10.013, 21.638], [0.092, 4.717, 18.367], [5.571, 3.012, 21.834], [3.042, 6.512, 21.636], [5.9, 8.264, 23.646], [0.798, 4.552, 16.272], [0.318, 10.01, 21.833], [6.955, 8.276, 16.188], [4.459, 1.261, 22.117], [7.045, 10.012, 23.224], [5.571, 6.513, 21.832], [6.585, 10.162, 17.96], [2.283, 5.473, 16.184], [6.217, 1.076, 12.788], [9.405, 4.704, 20.026], [3.959, 10.421, 17.799], [5.692, 4.567, 16.127], [8.373, 8.508, 15.189], [5.138, 3.303, 14.98], [5.771, 0.485, 10.601], [10.251, 10.002, 12.921], [10.18, 0.864, 14.276], [1.437, 1.248, 13.736], [1.902, 6.463, 14.72], [9.422, 1.319, 19.93], [9.839, 8.064, 16.07], [0.014, 1.138, 16.046]]}, "structure_after_r2SCAN": {"cell_angstrom": [10.5, 10.5, 29.0], "elements": "Si O Si O Si O Si Si O O O Si O Si O O O Si O O O O Si O Si O O O O Si O O O O O O Si Si Si Si Si O O O O O Si O O O O O O O O O Si O O O Si Si O O O Si O Si O O Si Si O O Hf Hf O O Hf O Hf O O O O Hf Hf O Hf O Hf O O Hf O O O O O Hf O Hf O O O O Hf O O O O Hf O O Hf O O Hf Hf O O Hf O Hf Hf O Hf O O O Hf O O O Hf O O O O O O Hf Hf O O W O O O O W W O O W O O O O O", "tags": "0101000011111101111111011001100100101110100001111000001000010100110100101212211221211221122211122111212111112212111122111222121212212212221212221111111111111111", "positions_angstrom": [[3.743, 9.258, 7.448], [5.626, 4.333, 10.713], [0.996, 9.025, 6.607], [4.104, 2.281, 11.289], [5.669, 6.847, 7.614], [3.729, 0.395, 7.662], [1.188, 6.043, 6.287], [9.689, 3.949, 6.056], [6.143, 1.538, 15.423], [1.439, 7.985, 12.956], [7.999, 5.178, 11.957], [8.595, 0.236, 9.107], [1.851, 6.91, 10.015], [1.874, 5.366, 10.539], [6.398, 7.084, 9.04], [8.171, 7.509, 13.474], [3.78, 0.021, 12.589], [8.805, 6.655, 12.116], [0.436, 4.708, 10.075], [8.486, 0.375, 10.74], [3.8, 1.95, 14.385], [9.432, 2.019, 13.799], [3.985, 4.706, 6.409], [9.54, 2.51, 17.762], [3.08, 0.562, 13.958], [5.349, 4.508, 5.483], [6.988, 3.467, 7.317], [7.533, 2.699, 11.137], [1.309, 9.374, 10.677], [10.188, 5.199, 8.722], [9.614, 4.097, 7.683], [3.179, 9.902, 15.091], [8.946, 6.193, 9.006], [3.477, 3.138, 6.647], [1.969, 5.459, 12.162], [4.702, 2.614, 8.729], [4.838, 0.9, 11.752], [7.124, 1.133, 11.213], [4.382, 3.426, 10.136], [4.295, 1.884, 7.344], [6.883, 4.057, 11.734], [2.595, 9.152, 6.299], [4.532, 5.652, 7.659], [8.241, 4.316, 5.351], [0.747, 9.041, 8.218], [3.082, 4.404, 10.016], [1.129, 6.395, 13.195], [8.392, 9.07, 8.889], [10.072, 5.992, 13.14], [8.18, 1.117, 6.312], [0.695, 7.567, 5.94], [9.844, 1.242, 8.322], [0.072, 10.287, 6.119], [0.232, 5.026, 5.47], [10.014, 7.593, 11.326], [2.716, 5.594, 5.884], [6.854, 4.629, 6.165], [5.634, 1.477, 6.532], [7.288, 1.22, 8.723], [6.226, 3.708, 13.242], [9.772, 1.103, 6.67], [3.237, 8.993, 16.41], [5.046, 8.304, 7.112], [3.22, 8.6, 8.841], [7.728, 7.433, 11.06], [7.939, 7.491, 9.474], [6.85, 6.189, 6.675], [1.733, 8.426, 9.422], [0.929, 5.877, 7.898], [10.278, 2.436, 5.872], [0.468, 8.748, 11.905], [7.044, 1.832, 7.227], [1.846, 8.974, 17.279], [3.207, 2.43, 21.399], [5.676, 0.797, 18.156], [1.958, 5.922, 22.985], [6.061, 4.177, 23.409], [8.641, 9.995, 14.851], [2.932, 9.346, 19.304], [0.811, 4.173, 23.412], [1.958, 2.425, 22.985], [3.826, 5.166, 17.476], [8.456, 2.424, 21.4], [6.817, 2.42, 17.853], [1.786, 4.265, 19.496], [9.87, 7.673, 21.881], [7.208, 2.425, 22.986], [9.521, 5.871, 17.86], [2.949, 2.401, 19.277], [0.814, 7.673, 23.406], [4.62, 7.677, 21.881], [5.735, 9.426, 21.596], [4.329, 4.205, 19.748], [5.628, 4.089, 18.072], [1.792, 0.453, 19.31], [0.813, 0.675, 23.408], [8.455, 5.928, 21.399], [7.062, 0.712, 19.651], [6.477, 5.954, 17.887], [5.734, 7.812, 17.756], [3.254, 4.178, 23.358], [8.094, 5.968, 19.305], [0.484, 5.921, 21.596], [3.791, 4.414, 14.856], [4.344, 7.624, 19.428], [1.74, 7.685, 19.505], [8.2, 9.49, 19.303], [9.568, 7.657, 19.732], [0.486, 2.425, 21.595], [3.205, 9.424, 21.398], [9.691, 9.45, 17.9], [9.871, 4.173, 21.882], [1.501, 2.411, 17.917], [7.079, 4.202, 19.575], [0.234, 0.822, 17.973], [4.34, 0.628, 19.749], [8.505, 0.678, 23.357], [1.957, 9.423, 22.983], [0.213, 7.625, 18.004], [4.294, 2.371, 17.815], [3.99, 7.56, 16.369], [9.871, 0.676, 21.882], [6.063, 0.675, 23.411], [7.207, 5.926, 22.984], [8.222, 2.478, 19.328], [3.255, 7.675, 23.356], [2.927, 5.919, 19.247], [3.255, 0.677, 23.351], [7.076, 7.775, 19.408], [8.502, 4.176, 23.354], [4.62, 4.176, 21.882], [1.559, 6.049, 17.573], [8.506, 7.676, 23.358], [8.455, 9.427, 21.4], [0.33, 4.152, 18.072], [5.734, 2.426, 21.597], [3.206, 5.926, 21.399], [6.064, 7.678, 23.408], [1.414, 4.017, 16.073], [0.482, 9.424, 21.596], [6.974, 7.806, 15.995], [4.623, 0.675, 21.88], [7.209, 9.425, 22.986], [5.734, 5.927, 21.594], [6.756, 9.604, 17.759], [2.657, 5.238, 15.925], [6.244, 1.091, 12.657], [9.616, 4.139, 19.762], [4.191, 9.738, 17.575], [5.909, 4.058, 16.001], [8.428, 8.228, 15.087], [5.416, 2.936, 14.712], [5.763, 0.411, 10.499], [10.154, 9.868, 12.756], [10.255, 0.597, 14.194], [1.533, 0.922, 13.666], [1.804, 6.315, 14.699], [9.59, 0.757, 19.724], [9.89, 7.651, 15.886], [0.228, 0.628, 15.936]]}, "run_times": ["melt and quench of 2 cells with the learned potential PET-MAD, 64 runs (160 atoms): 2,167 to 4,503 s each on 4 vCPUs (AMD EPYC, Intel Xeon).", "r²SCAN relaxation, 128 runs (160 atoms): 120 to 863 s each on 16 vCPUs (AMD EPYC, Intel Xeon).", "HSE06 single point, 4 runs (160 atoms): 440 to 1,287 s each on 16 vCPUs (AMD EPYC, Intel Xeon)."]}